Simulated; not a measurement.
{"formula": "HfZrNiP", "space_group": "P2_1/m", "property": "optical response and colour of a metal", "method": {"name": "r²SCAN", "program": "dft", "known_error": "In our tests on 21 metals, its reflectance near 633 nm missed the measured one by 4 percentage points in the median, but by 19 to 28 in copper, TiN and AuAl₂, and in an earlier test by 38 in VN."}, "notes": ["The spectrum is that of independent particles, without local fields or spin–orbit coupling. The free electrons' damping isn't calculated, but taken as 0.1 eV. The transitions between bands are smeared by 0.1 eV, and their lifetimes, which would smooth peaks and dips, are left out.", "A reflectance is a flat surface's at normal incidence, and the colour is that of its mirror reflection in daylight. They and ε are means over polarisations. The film is free-standing and has that mean ε, and the sunlight is AM1.5G. The sphere is far smaller than the wavelength, and a value for a range is a mean over photon energy. The dip is the lowest clear local minimum from 390 to 750 nm, and its place is only rough.", "The lowest plasmon is taken as the first energy at which ε₁ rises through zero with an ε₂ under 2, or under 5 if that zero is sharp. The strongest peak of energy loss can lie far higher. Over 8 eV ε₁ often grazes zero, so the plasmon can be many eV wide, and another zero could have counted. Its energy hasn't been tested against measurement."], "structure": {"cell": {"a": 5.212, "b": 3.596, "c": 7.432, "beta": 109.81}, "sites": [["Hf", "2e", 0.214, 0.25, 0.4237], ["Zr", "2e", 0.7207, 0.25, 0.9304], ["Ni", "2e", 0.145, 0.25, 0.7859], ["P", "2e", 0.6415, 0.25, 0.2916]], "relaxed_in": "r²SCAN", "starting_structure": "a calculated one from the Open Quantum Materials Database"}, "values": {"unscreened_plasma_energy_of_free_electrons_eV": 3.31, "least_unscreened_plasma_energy_over_polarisations_eV": 2.12, "polarisation_of_plasmon_and_onset": "in the direction in which the crystal conducts best", "lowest_plasmon_eV": 18.71, "interband_onset_eV": null, "reflectance_percent": {"450 nm": 43, "550 nm": 43, "633 nm": 45, "650 nm": 46}, "permittivity_at_633_nm": {"ε1": 3.0, "ε2": 15}, "dip_in_reflectance": {"wavelength_nm": 510, "reflectance_percent": 40}, "interband_ε2": {"0.5 eV": 63, "0.75 eV": 48, "1 eV": 27, "1.25 eV": 20, "1.5 eV": 17, "2 eV": 14, "3 eV": 14, "5 eV": 11}, "colour_CIELAB": {"L*": 71, "a*": 4, "b*": 0, "C*": 4}, "sunlight_absorbed_by_an_opaque_piece_percent": 48, "daylight_through_a_10_nm_film_percent": 33, "width_of_hyperbolic_range_eV": 0.0, "absorption_of_a_small_sphere_in_water_um2_per_um3": {"400 to 700 nm": 14, "700 to 1350 nm": 6.8}, "mean_interband_ε2_from_800_to_2500_nm": 33}, "ground_state": {"method": "r²SCAN", "program": "dft", "energy_above_hull_meV_per_atom": 29, "magnetic_order": "none"}, "notes_on_the_results": {"notes": ["The free electrons' plasma energy is 3.31 eV (4.5 along b, 2.9 nearly perpendicular to the bc plane and 2.1 at 8° from c). The plasmon is given for light polarised in the direction in which the crystal conducts best. That polarisation's ε₁ first rises through zero at 1.83 eV, but with an ε₂ of 14 that is too damped to count as a plasmon. The lowest zero that is sharp, or has little loss, is the plasmon at 18.71 eV.", "For light polarised in the direction in which the crystal conducts best, the ε₂ of the transitions between bands is already over 1 at 0.3 eV, the lowest energy that is looked at, so no onset is given. A clear window, in which it stays under 1 just above the plasmon, is looked for only where the plasmon lies under 5 eV.", "At 633 nm, depending on the polarisation, the reflectance runs from 42 to 49%, a contrast of 7 points.", "The absorption of a small sphere of it in water has no strong, clear peak between 0.5 and 5 eV, but rises to 38 μm² per μm³ by 5 eV. The sphere's plasmon needs ε₁ near −3.5 and a small ε₂.", "From 5.36 eV to 6.75 eV, ε₁ is negative for one polarisation and positive for another, and that is the widest of several such stretches. But to count as hyperbolic it has to be larger in size than ε₂ in both, and no such range is 0.05 eV wide. Within that stretch it comes nearest at 5.92 eV, where ε is −2.2 + 8.7i nearly perpendicular to the ab plane and 0.95 + 8.6i at 8° from a.", "The remaining notes are on the crystal's structure and ground state.", "The crystal lies 29 meV per atom above another structure of this formula, one from our own calculations in space group P2_1/m too but with its atoms arranged differently."]}, "run_times": {"this_property": ["r²SCAN single point with independent-particle optics (8 atoms, 420 k-points, 210-point k-mesh for the optics, 134 bands, k·p interpolation between the k-points): 2.1 min on 4 vCPUs (AMD EPYC)."]}}